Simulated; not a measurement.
{"formula": "CoF2", "space_group": "Fm-3m", "property": "magnetic ordering temperature, exchange couplings and magnons", "method": {"name": "r²SCAN+U (U = 2.3 eV on Co) fit to collinear orders' energies, with a classical Monte Carlo", "program": "The DFT code and UppASD 6.0.2", "known_error": "On oxides and fluorides with a U it was mostly too low, and came within a quarter of the measured ordering temperature for 7 of 9 in our first test but only 1 of 11 in a second, where it gave 0.1 to 2 times the measured one, and it was far too high for a ferromagnetic iodide."}, "notes": ["The couplings are from the energies of collinear orders, with the relaxed crystal held. 14 runs were made, in cells of up to 12 atoms. The k-meshes have 75 to 196 points.", "The Curie–Weiss temperature is much rougher than an ordering temperature, and can have the wrong sign where couplings compete.", "A coupling's neighbours are the number of such pairs that an atom of its first site has, on average.", "With the same couplings, quantum spins S would have mean-field and Curie–Weiss temperatures (S + 1)/S times as large as these classical ones.", "With a U the couplings and magnons may still be too strong. Classical spins order too low, which can hide that in the temperature.", "The remaining notes are on the crystal's structure and ground state.", "In our tests on five chlorides and bromides, the gap in r²SCAN with a U was up to 1.5 eV too narrow. We have tested no fluoride, whose gap may be several eV too narrow.", "r²SCAN+U can choose the wrong magnetic order, or give one to a crystal that really has none."], "caution": "Some of these results are doubtful; see the notes after them.", "values": {"neel_temperature_K": 6.5, "mean_field_temperature_K": 17, "curie_weiss_temperature_K": -62, "model_keeps_the_order": true, "magnon_bandwidth_meV": 4.2, "fastest_magnon_speed_km_per_s": 1.4, "mean_spins_with_what_they_induce_μB": {"Co": 3.0}, "chief_couplings": [{"pair": "Co–Co", "distance_Å": 3.52, "neighbours": 12, "spins": "67% opposed", "J_meV": -1.22}, {"pair": "Co–Co", "distance_Å": 4.98, "neighbours": 6, "spins": "33% opposed", "J_meV": -0.21}, {"pair": "Co–Co", "distance_Å": 7.04, "neighbours": 12, "spins": "67% opposed", "J_meV": -0.01}]}, "measured": ["Measured on CoF2 (P42/mnm): Curie-Weiss temperature -53 K.", "Measured on CoF2 (P42/mnm): Curie-Weiss temperature -48 K.", "Measured on CoF2 (tetragonal, P42/mnm): Néel temperature 38 K.", "Measured on CoF2 (rutile, P42/mnm): Néel temperature 38 K (approximate).", "Measured on CoF2 (P42/mnm): Néel temperature 37.7 K (specific heat anomaly)."], "structure": {"cell": {"a": 4.982}, "sites": [["Co", "4a", 0, 0, 0], ["F", "8c", 0.25, 0.25, 0.25]], "relaxed_in": "r²SCAN+U (U = 2.3 eV on Co)", "starting_structure": "a calculated one from the Materials Cloud three-dimensional crystals database, as copied in the data set Massive Atomic Diversity"}, "ground_state": {"method": "r²SCAN+U", "program": "dft", "energy_above_hull_meV_per_atom": 36, "magnetic_order": "antiferromagnetic"}, "notes_on_the_results": {"notes": ["They are fitted to E = −Σ J e·e over pairs of unit vectors, so a positive J favours parallel spins. There are 4 couplings, out to 7.0 Å, which take in those of longer bonds. Of the couplings, 1 is too small to tell from none, and taken as none. The fit misses the energies by 0.01 meV per spin, where those energies span 10 meV per spin.", "All of one atom's couplings add up to: Co +4.47 meV. In such a sum each counts as positive where it favours this order. In the model, parallel spins lie 10 meV per spin above this order, with the structure held.", "In the model this order is stable against every small turn, so no spiral, canting or other order lies lower.", "Couplings that oppose this order cancel 56% of those that favour it. The Monte Carlo's figure is sensitive to errors in that share.", "The magnons are from linear spin-wave theory without anisotropy. The lowest branch's long waves travel at up to 0.31 km/s. Another branch, with little or no gap, reaches 1.4 km/s, by the same theory in our own scripts. The second is taken as the magnons' speed.", "The remaining notes are on the crystal's structure and ground state.", "The crystal lies 36 meV per atom above another structure of this formula, a measured one (COD 2103614) in space group P4_2/mnm."]}, "run_times": {"this_property": ["r²SCAN+U single point, 14 runs (spin-polarised): from 5 s (6 atoms, 196 k-points) to 10 s (12 atoms, 80 k-points) on 4 vCPUs (AMD EPYC), summing to 1.7 min.", "UppASD, classical Heisenberg Monte Carlo temperature scan with the model's ground state and spin waves (4 spins and 60 couplings per cell, supercells of some thousands of spins): 27 s on 16 vCPUs (AMD EPYC).", "Together these used 14 vCPU-minutes."]}}